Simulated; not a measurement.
{"formula": "Sr4Pd3Sn", "space_group": "Pmm2", "property": "Bader charges", "method": {"name": "r²SCAN, with Bader's analysis of the density", "program": "our DFT code", "known_error": "In our tests on over 100 crystals, our DFT code's and VASP's mean charges of an element differed by 0.01 e in the median, and by about 0.3 e at most, in perchlorates, where our DFT code's match a calculation with all the electrons."}, "notes": ["Sites are numbered by element in the order of the structure's list, and are given only where an element's atoms differ by 0.05 e or more.", "A Bader charge is not an oxidation state: in a salt it's usually smaller, and in an alloy it also counts how the atoms share the space.", "Our own script averages the atoms' charges, and gives any maximum of the density on a bond between two like atoms of a non-metal or metalloid to those atoms.", "Electrons between the atoms, as in an electride, count as an atom's unless the density has a maximum there.", "The values leave out spin–orbit coupling."], "values": {"mean_charges_e": {"Sr": 1.31, "Pd": -1.38, "Sn": -1.09}, "charges_of_unlike_sites_e": {"Pd1": -1.39, "Pd2": -1.42, "Pd3": -1.33}, "mean_basin_volumes_Å3": {"Sr": 22.0, "Pd": 36.3, "Sn": 40.4}}, "structure": {"cell": {"a": 4.407, "b": 4.727, "c": 11.391}, "sites": [["Sr", "1a", 0, 0, 0], ["Sr", "1b", 0, 0.5, 0.3034], ["Sr", "1c", 0.5, 0, 0.5145], ["Sr", "1d", 0.5, 0.5, 0.7758], ["Pd", "1a", 0, 0, 0.7125], ["Pd", "1b", 0, 0.5, 0.5782], ["Pd", "1c", 0.5, 0, 0.2042], ["Sn", "1d", 0.5, 0.5, 0.09]], "relaxed_in": "r²SCAN", "starting_structure": "a calculated one from the Alexandria database"}, "ground_state": {"method": "r²SCAN", "program": "our DFT code", "energy_above_hull_meV_per_atom": 78, "magnetic_order": "none"}, "run_times": {"this_property": ["Our DFT code, r²SCAN single point with Bader charges (8 atoms, 384 k-points): 52 s on 4 vCPUs (AMD EPYC)."]}}